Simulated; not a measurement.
{"formula": "BaSrW2O8", "space_group": "I-4m2", "property": "large polarons", "method": {"name": "r²SCAN, by Fröhlich's model and Feynman's solution of it, from the band masses, the Born charges and the vibrations at Γ", "program": "dft", "known_error": "In our tests on six simple semiconductors and halides, the electrons' coupling lay within 20% of the value that follows from measurements in five (listed by Devreese, arXiv:cond-mat/0004497) and was half of it in CuCl (whose measured phonon we took from memory), and holes, edges of d or f bands and compounds of Pb, Bi or Po weren't tested."}, "notes": ["Spin–orbit coupling is left out. Where an edge is made of the levels of W, other than s levels, it can change that carrier's mass severalfold, and the other values change with the mass.", "Masses are in electron masses, at the polar phonons' energy from each band edge, and α is the Fröhlich coupling. The model leaves out short-range forces, which can trap a carrier whatever its α.", "Here k is in the reciprocal vectors of the cell that is given.", "The remaining notes are on the crystal's structure and ground state.", "In a wide-gap oxide of Ti, V, Nb, Ta, Mo or W, the gap in r²SCAN is typically 0 to 15% below the measured edge of absorption, by our tests."], "caution": "Some of these results are doubtful; see the notes after them.", "values": {"electron_frohlich_coupling": 4.1, "electron_polaron_binding_meV": 172, "electron_polaron_mass_m_e": 2.9, "hole_frohlich_coupling": null, "hole_polaron_binding_meV": null, "hole_polaron_mass_m_e": null, "mean_longitudinal_polar_phonon_meV": 40}, "structure": {"cell": {"a": 7.871, "c": 7.028}, "sites": [["Ba", "2a", 0, 0, 0], ["Sr", "2c", 0, 0.5, 0.25], ["W", "2b", 0, 0, 0.5], ["W", "2d", 0, 0.5, 0.75], ["O", "8i", 0.181, 0, 0.6524], ["O", "8i", 0.3242, 0, 0.0914]], "relaxed_in": "r²SCAN", "starting_structure": "a calculated one from the Alexandria database"}, "ground_state": {"method": "r²SCAN", "program": "dft", "energy_above_hull_meV_per_atom": 58, "magnetic_order": "none"}, "notes_on_the_results": {"notes": ["ε∞ is 2.91 and ε₀ is 6.91, and 1/ε∞ − 1/ε₀, as a mean over directions, is 0.198. The longitudinal polar modes that screen most lie between 17 and 113 meV. One mean stands for them only roughly.", "Electrons, at Γ: the conductivity mass is 1.1, and α uses ⟨√m⟩² = 1.1. Summed over the polar modes, α is 4.10, and with a mean phonon of 40 meV the length √(ħ/2mω) is 9.4 Å. The polaron is bound by 172 meV, and its mass is 2.9.", "Holes, at the zone-boundary point k = (0.5, 0, 0.5): the conductivity mass is 2.9, and α uses ⟨√m⟩² = 4.1. Summed over the polar modes, α is 8.00, and with a mean phonon of 39 meV the length √(ħ/2mω) is 4.8 Å. The polaron is bound by 383 meV, and its mass is 1100. With the band's anisotropy, the coupling is taken to add to the polaron's mass as α = 12.80 would in a round band. By direction and band, the masses run from about 1.3 to 55 or more, so one mass stands for them only roughly. The polaron's binding and mass are unsure, since so strongly coupled a carrier may well trap itself and hop, which a large polaron's model doesn't describe. None of these numbers for the holes counts as a value, since in r²SCAN another valley at Γ, or a flat stretch of the band, lies within 0.05 eV of their edge, and the model leaves that out."]}, "run_times": {"this_property": ["r²SCAN DFPT Γ-point phonons, permittivity and Born charges with their ground state (12 atoms, 45 k-points, further k-points of its own for the field's response): 33 s on 16 vCPUs (Intel Xeon).", "r²SCAN single point with band energies, 3 runs (12 atoms, 45 k-points): from 4 s (bands at 3 k-points) to 14 s (bands at 49 k-points) on 4 vCPUs (AMD EPYC), summing to 22 s.", "r²SCAN single point with band energies (12 atoms, 45 k-points, bands at 105 k-points): 14 s on 16 vCPUs (Intel Xeon).", "Together these used 14 vCPU-minutes."]}}